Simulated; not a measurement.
{"formula": "Sc2Co17C2", "space_group": "C2/m", "property": "Bader charges", "method": {"name": "r²SCAN, with Bader's analysis of the density", "program": "our DFT code", "known_error": "In our tests on over 100 crystals, our DFT code's and VASP's mean charges of an element differed by 0.01 e in the median, and by about 0.3 e at most, in perchlorates, where our DFT code's match a calculation with all the electrons."}, "notes": ["Sites are numbered by element in the order of the structure's list, and are given only where an element's atoms differ by 0.05 e or more.", "A Bader charge is not an oxidation state: in a salt it's usually smaller, and in an alloy it also counts how the atoms share the space.", "Our own script averages the atoms' charges, and gives any maximum of the density on a bond between two like atoms of a non-metal or metalloid to those atoms.", "Electrons between the atoms, as in an electride, count as an atom's unless the density has a maximum there.", "The remaining notes are on the crystal's structure and ground state.", "r²SCAN puts the magnetic metals Cr, Fe and Co too low in energy beside many of their compounds, so one that has been made can seem unstable, most of all where that element is among its competing phases.", "r²SCAN can give a metal moments that are too large, or that the real one lacks, and can choose the wrong order."], "structure": {"cell": {"a": 9.409, "b": 8.156, "c": 6.384, "beta": 99.78}, "sites": [["Sc", "4i", 0.3407, 0, 0.1518], ["Co", "2a", 0, 0, 0], ["Co", "4f", 0.25, 0.25, 0.5], ["Co", "4h", 0, 0.3108, 0.5], ["Co", "4i", 0.0975, 0, 0.4064], ["Co", "4i", 0.3447, 0, 0.6452], ["Co", "8j", 0.0999, 0.2501, 0.1554], ["Co", "8j", 0.1349, 0.1451, 0.7739], ["C", "4e", 0.25, 0.25, 0]], "relaxed_in": "r²SCAN", "starting_structure": "a guess, made by putting other elements into a known structure and scaling its cell"}, "values": {"mean_charges_e": {"Sc": 1.69, "Co": -0.05, "C": -1.3}, "charges_of_unlike_sites_e": {"Co1": -0.03, "Co2": -0.12, "Co3": -0.16, "Co4": -0.02, "Co5": -0.19, "Co6": 0.0, "Co7": 0.06}, "mean_basin_volumes_Å3": {"Sc": 10.6, "Co": 11.8, "C": 9.9}}, "ground_state": {"method": "r²SCAN", "program": "our DFT code", "energy_above_hull_meV_per_atom": 106, "magnetic_order": "ferromagnetic"}, "run_times": {"this_property": ["Our DFT code, r²SCAN single point with Bader charges (21 atoms, 384 k-points, spin-polarised): 4.7 min on 16 vCPUs (Intel Xeon)."]}}